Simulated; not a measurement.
{"formula": "Hf5RuRh4", "space_group": "P4/mmm", "property": "Mössbauer parameters", "of": {"nucleus": "99Ru"}, "method": {"name": "r²SCAN", "program": "dft", "known_error": "In our tests its isomer shifts missed 11 measured ones by 0.06 mm/s on average, of a range of 1.9."}, "notes": ["The parameters are for atoms at rest. Velocities are for the γ ray of 89.4 keV. The coupling is eQVzz, for the excited level's tabulated quadrupole moment Q of +231 mb (Stone, IAEA, INDC(NDS)-0833, 2021).", "The isomer shift is against Ru metal, from the density at the nucleus by a straight line that is fitted to the measured shifts of 11 sites. Four of those are complex ions, which we calculated in salts of our own choice. We haven't compared this nucleus's calculated couplings with measured ones.", "Spin–orbit coupling is left out, which can move the gradients at and beside Hf. In our tests it moved some heavy elements' by next to nothing, and Bi's in Bi₂Se₃ by over half."], "structure": {"cell": {"a": 3.23, "c": 16.432}, "sites": [["Hf", "1a", 0, 0, 0], ["Hf", "2g", 0, 0, 0.2009], ["Hf", "2g", 0, 0, 0.4013], ["Ru", "1d", 0.5, 0.5, 0.5], ["Rh", "2h", 0.5, 0.5, 0.1016], ["Rh", "2h", 0.5, 0.5, 0.3018]], "relaxed_in": "r²SCAN", "starting_structure": "a calculated one from the Alexandria database"}, "values": {"sites": {"Ru": {"isomer_shift_mm_per_s": -0.07, "quadrupole_coupling_mm_per_s": 0.11, "Vzz_1e21_V_per_m2": 1.38, "asymmetry": 0, "Vzz_axis": "along c"}}}, "ground_state": {"method": "r²SCAN", "program": "dft", "energy_above_hull_meV_per_atom": 58, "magnetic_order": "none"}, "notes_on_the_results": {"notes": ["By Löwdin's projections, Ru's d orbitals hold 7.42 electrons, and dxy + dx²−y² − (dxz + dyz)/2 − dz² is −0.05, with z along the axis of Vzz. These counts move charge from anions to cations, so they compare only between sites with like neighbours, and to about 0.03 electron. A positive imbalance makes Vzz more positive, but uneven p orbitals, which aren't counted, often outweigh it."]}, "run_times": {"this_property": ["r²SCAN single point with electric field gradients, 2 runs (10 atoms): 12 s (1,176 k-points) and 16 s (2,352 k-points) on 16 vCPUs (AMD EPYC).", "r²SCAN single point (10 atoms, 484 k-points): 57 s on 4 vCPUs (Intel Xeon).", "Together these used 11 vCPU-minutes."]}}